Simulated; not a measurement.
{"title": "HCl turning AsH₂ into AsH₃, on GaAs(110), with one OH on each top Ga and one H on each top As (after 1 HCl)", "sort": "an anion's removal by an acid", "process": "chemical etching, by neutral molecules or atoms in a vacuum, with no ions, light or solvent", "equation": "*Ga + *AsH₂ + HCl(g) → *Ga–Cl + AsH₃(g)", "notation": "A star marks an atom that is bound to the rest of the solid, a dot a dangling bond, and (g) one molecule or atom in the gas. A cation is written with every halogen that touches it, shared ones included, and without its other anions, so that isn't its valence.", "surface": "GaAs(110), with one OH on each top Ga and one H on each top As. The surface had already been through *Ga + *AsH + HCl(g) → *Ga–Cl + *AsH–H. Each earlier step gave the lowest such product that a search found, whatever its barrier.", "molecules": ["HCl, hydrogen chloride"], "series": [{"series": "A molecule parts over two of the surface's atoms (the etchant: HCl; the proton's relay: none; the earlier steps: 1 × HCl on one anion; the atoms to which its halves are drawn: a cation and AsH₂)", "what_changes": "the surface and its site", "here": "GaAs(110), with one OH on each top Ga and one H on each top As; Ga and AsH₂"}, {"series": "A molecule parts over two of the surface's atoms (the etchant: HX; the proton's relay: none; the surface: GaAs(110), with one OH on each top Ga and one H on each top As; the earlier steps: 1 × HX on one As; the atoms to which its halves are drawn: Ga and AsH₂)", "what_changes": "the halogen X", "here": "Cl"}], "method": {"slab": "The slab was cut from the bulk crystal, with 5 atomic layers and the same ending on its back. That and the lowest 2 atomic layers are held. The best arrangements from annealing with the learned potential PET-MAD-S were at most 0.01 eV lower in DFT. For this record DFT relaxed all but the 42 held atoms of the slab's 98 (Ga₃₀As₃₀H₂₅O₁₂Cl), in a periodic cell of 11.98 by 11.30 Å at 90° (1.35 nm²) that is 27.5 Å high.", "dft": "Plane-wave PAW DFT, with a cutoff of 540 eV (around which the plane waves fade out), a 2×2 mesh of k-points shifted from Γ by 0.5 and 0.5 of a step, Gaussian smearing of 0.01 eV and a dipole correction. Each gas is one molecule in a box, at the same cutoff. Structures were converged on r²SCAN+rVV10's own forces, to 0.03 eV/Å unless a doubt says otherwise, by our optimiser, in which a learned potential only chooses the next point. Each energy is then a single point with a search for lower electronic states, magnetic ones included. The values in HSE06-D3(BJ), rev-vdW-DF2, RPBE and ωB97M-V are such single points on r²SCAN+rVV10's structures, and not those methods' own minima or saddles. RPBE has no dispersion term, so can put a state that dispersion binds, as it does a large adsorbed molecule, far too high.", "search": "Paths were searched with the potential PET-MAD (PET-MAD-S 1.6, learned from r²SCAN without spin), with D3(BJ) added. From 2 choices of reacting atoms it relaxed 175 poses with the bonds half made, tried to climb from 25 of them to saddles, and drove the bonds from 16 other starts, and found 22 paths, repeats included. 3 of the lowest paths were then tried in DFT. The record gives one that runs downhill from the gas if there is one, and otherwise the lowest, preferring those without side reactions. Each saddle has a negative curvature in DFT, and was followed down on both sides. A lower path, or another reaction altogether, may exist. Any barrier between the gas and the path's start wasn't searched for in DFT. Beside those counts, a second search from 36 new starts, with another learned potential, offered DFT one further path. The path that is given came from it. DFT also relaxed another form of the surface before the step, which another step's search on this surface had reached.", "zero_point_terms": "They are harmonic, from the vibrations of 19 atoms at and around the reacting bonds, with all the others held.", "warnings": "The optimiser's points go through the program's interface for dynamics, which can warn of a trajectory's energy whenever the search jumps to an unrelated structure. A real change of electronic state at a given structure shows against its single point, and is then listed as a doubt."}, "known_errors": ["This sort of step hasn't been checked against measurements. Where 17 saddles from the same search were set against experiments, mostly for small molecules on silicon and metals, r²SCAN+rVV10's energy from the gas was off by 0.38 eV on average (70% of their mean size), and too low in 16.", "In a random 44 steps with a whole barrier, a harder search from another seed moved that by a mean 0.04 eV (3%), and lowered no highest saddle by over 0.05 eV, but in two it found only a barrier 0.3 or 0.5 eV (5 or 48%) higher. Of eight with a partial or stray path, it lowered one by 1.05 eV (75% of those barriers' mean). Of 11 with no barrier, it gave a saddle in one. ", "Energies are electronic ones, extrapolated to no smearing, with no zero-point, thermal or entropy terms and no spin–orbit coupling. They hold for this slab and coverage, and the slab's size wasn't varied for this case.", "A surface that earlier steps prepared may not be in its lowest form. "], "doubts": ["Some of these results are doubtful; see the notes after them."], "reacting_bonds": {"mechanism_searched": "The molecule's Cl goes to Ga. Its H goes to AsH₂, which leaves as AsH₃.", "site_and_mechanism": "over two bonded atoms", "bonds_to_form": ["Ga49–Cl99", "As55–H100"], "bonds_to_break": ["Cl99–H100"], "bonds_free_to_break_or_stay": ["As55–Ga49", "As55–Ga51"]}, "outcome": "One saddle was found on the path.", "values": [{"quantity": "barrier, for a later part of the step", "definition": "The energy of the saddle less that of the adsorbed complex. The path itself starts 0.48 eV above the latter, and no barrier between those two was calculated.", "eV": {"r²SCAN+rVV10": 0.7, "HSE06-D3(BJ)": 0.78, "rev-vdW-DF2": 0.78, "RPBE": 0.94, "ωB97M-V": 0.73}, "agreement": "The slab's 4 methods with dispersion span 0.08 eV, or 11% of r²SCAN+rVV10's value.", "zero_point_term_to_add_eV": {"r²SCAN+rVV10": -0.06}}, {"quantity": "saddle's energy from the gas, for a later part of the step", "definition": "The energy of the saddle less that of the reactants apart. It's negative where the saddle lies below the gas's level.", "eV": {"r²SCAN+rVV10": 0.14, "HSE06-D3(BJ)": 0.24, "rev-vdW-DF2": 0.13, "RPBE": 0.49, "ωB97M-V": 0.29}, "agreement": "The slab's 4 methods with dispersion agree on the sign, and span 0.16 eV, or 114% of r²SCAN+rVV10's value. RPBE, without dispersion, has the same sign as r²SCAN+rVV10.", "zero_point_term_to_add_eV": {"r²SCAN+rVV10": 0.05}}, {"quantity": "reverse barrier, for a part of the step", "definition": "The energy of the saddle less that of the path's end.", "eV": {"r²SCAN+rVV10": 0.12, "HSE06-D3(BJ)": 0.09, "rev-vdW-DF2": 0.14, "RPBE": 0.22, "ωB97M-V": 0.26}, "agreement": "The slab's 4 methods with dispersion span 0.17 eV, or 142% of r²SCAN+rVV10's value.", "zero_point_term_to_add_eV": {"r²SCAN+rVV10": -0.03}}, {"quantity": "largest rise", "definition": "Each method's own largest rise from one state to a later one, between the reactants and the products, among the states that it calculated. In r²SCAN+rVV10 it's from the adsorbed complex to the products apart. In r²SCAN+rVV10 its surface after the step lies 0.78 eV above the lowest product found, so a better way to the gas may need up to that much less.", "eV": {"r²SCAN+rVV10": 0.73, "HSE06-D3(BJ)": 0.94, "rev-vdW-DF2": 0.78, "RPBE": 0.94, "ωB97M-V": 0.73}, "agreement": "The slab's 4 methods with dispersion span 0.21 eV, or 29% of r²SCAN+rVV10's value.", "zero_point_term_to_add_eV": {"r²SCAN+rVV10": -0.13}}, {"quantity": "adsorption energy", "definition": "The energy of the adsorbed complex less that of the reactants apart. It's negative where the gas binds, before it reacts. Only places near the reacting sites were searched.", "eV": {"HSE06-D3(BJ)": -0.54, "rev-vdW-DF2": -0.65, "RPBE": -0.44, "ωB97M-V": -0.44}, "zero_point_term_to_add_eV": {"r²SCAN+rVV10": 0.11}}, {"quantity": "reaction energy"}, {"quantity": "reaction energy to the lowest product found"}, {"quantity": "reaction energy before anything leaves"}, {"quantity": "desorption energy of what leaves", "definition": "The energy of the products apart less that of the path's end. It includes the surface's relaxation afterwards, and no barrier to it was searched for. In r²SCAN+rVV10 its surface after the step lies 0.78 eV above the lowest product found, so a better way to the gas may need up to that much less.", "eV": {"r²SCAN+rVV10": 0.15, "HSE06-D3(BJ)": 0.26, "rev-vdW-DF2": -0.08, "RPBE": -0.77, "ωB97M-V": 0.11}, "agreement": "The slab's 4 methods with dispersion disagree on the sign, and span 0.34 eV, or 227% of r²SCAN+rVV10's value. RPBE, without dispersion, has the opposite sign to r²SCAN+rVV10.", "zero_point_term_to_add_eV": {"r²SCAN+rVV10": -0.1}}, {"quantity": "reaction energy, from a lower form of the surface"}], "states": {"about": "All of these are r²SCAN+rVV10's, unless a key names another method. An atom's number is its place in the cell, and a bonded neighbour is any atom within about 1.3 times the sum of the covalent radii, which at a saddle can be a mere contact. Energies count from the surface before the step, with any arriving gas far away. An imaginary wavenumber is from DFT's curvature along a direction that the optimiser's model gave, so its size is a lower limit. Stiff vibrations are the harmonic ones above 1300 cm⁻¹, of the atoms around the reacting bonds alone. A slab's gap and edges are those of the whole thin slab at its k-points, surface states and underside included, so they aren't the material's own. Those points omit Γ, so they can overstate even the slab's gap, and serve only to compare states. Where a molecule has no bound empty level, its LUMO is a state of its box. The dipole is the whole cell's, and is positive where its positive end is on top.", "in_order": [{"state": "the surface before the step", "is": "a minimum", "lengths_Å": {"As55–Ga49": 2.5, "As55–Ga51": 2.51}, "stiff_vibrations_per_cm": [2176, 2222, 2237, 2242, 2261, 3535, 3824], "bonded_neighbours_Å": {"Ga49": "O61 1.84, As59 2.46, As43 2.47, As55 2.50", "Ga51": "O65 1.80, As57 2.47, As45 2.47, As55 2.51", "As55": "H98 1.50, H73 1.52, Ga49 2.50, Ga51 2.51"}, "bader_charges_e": {"Ga49": 1.15, "Ga51": 1.17, "As55": 0.26}, "gap_eV": {"r²SCAN+rVV10": 2.52, "HSE06-D3(BJ)": 3.0}, "band_edges_from_the_vacuum_eV": {"r²SCAN+rVV10": {"highest_filled": -5.72, "lowest_empty": -3.2}, "HSE06-D3(BJ)": {"highest_filled": -5.99, "lowest_empty": -2.99}}, "dipole_e_Å": -0.12}, {"state": "the arriving gas", "is": "a molecule of HCl", "lengths_Å": {"Cl99–H100": 1.28}, "stiff_vibrations_per_cm": [2974], "bonded_neighbours_Å": {"Cl99": "H100 1.28", "H100": "Cl99 1.28"}, "bader_charges_e": {"Cl99": -0.29, "H100": 0.29}, "homo_lumo_gap_eV": {"r²SCAN+rVV10": 7.77, "HSE06-D3(BJ)": 8.29}}, {"state": "the adsorbed complex", "is": "a minimum off the path, the lowest that was found with the gas whole, which may lie at another site", "lengths_Å": {"Cl99–H100": 1.35, "H100–As55": 2.18, "Cl99–H62": 2.52}, "bonded_neighbours_Å": {"As55": "H73 1.51, H98 1.52, Ga51 2.44", "H62": "O61 0.96", "Cl99": "H100 1.35", "H100": "Cl99 1.35"}, "bader_charges_e": {"As55": 0.35, "H62": 0.57, "Cl99": -0.43, "H100": 0.33, "sum over the atoms from the gas": -0.11}, "gap_eV": {"r²SCAN+rVV10": 2.42, "HSE06-D3(BJ)": 2.9}, "dipole_e_Å": -0.07, "other_bonds_since_the_reactants": "Ga49–Cl97 and O65–H76 formed, and As58–H76 parted"}, {"state": "the path's start", "is": "a minimum", "energy_eV": -0.08, "lengths_Å": {"Ga49–Cl99": 3.84, "As55–H100": 2.25, "Cl99–H100": 1.34, "As55–Ga49": 4.12, "As55–Ga51": 2.42}, "other_bonds_since_the_reactants": "Ga41–O65 and Ga49–Cl97 formed"}, {"state": "the saddle", "is": "a saddle", "energy_eV": 0.14, "lengths_Å": {"Ga49–Cl99": 2.98, "As55–H100": 1.56, "Cl99–H100": 1.96, "As55–Ga49": 3.88, "As55–Ga51": 2.47}, "angles_deg": {"H100–Cl99–Ga49": 78, "As55–Ga49–Cl99": 60, "Cl99–H100–As55": 167, "Ga49–As55–H100": 53, "Ga51–As55–H100": 134}, "imaginary_wavenumber_per_cm": 50, "stiff_vibrations_per_cm": [1627, 2189, 2230, 2252, 2252, 2294, 3410, 3692], "bonded_neighbours_Å": {"Ga49": "O61 1.80, As59 2.40, As43 2.49, Cl97 2.42", "Ga51": "O65 1.82, As57 2.43, As55 2.47, As45 2.49", "As55": "H73 1.50, H98 1.50, H100 1.56, Ga51 2.47", "Cl99": "none", "H100": "As55 1.56"}, "bader_charges_e": {"Ga49": 1.33, "Ga51": 1.17, "As55": 0.62, "Cl99": -0.71, "H100": 0.03}, "gap_eV": {"r²SCAN+rVV10": 2.53, "HSE06-D3(BJ)": 3.0}, "dipole_e_Å": -0.23, "other_bonds_since_the_reactants": "Ga49–Cl97 formed"}, {"state": "the path's end", "is": "a minimum", "energy_eV": 0.02, "lengths_Å": {"Ga49–Cl99": 2.25, "As55–H100": 1.5, "Cl99–H100": 2.52, "As55–Ga49": 3.75, "As55–Ga51": 2.53}, "stiff_vibrations_per_cm": [2171, 2224, 2229, 2230, 2261, 2300, 3404, 3788], "bonded_neighbours_Å": {"Ga49": "O61 1.81, Cl99 2.25, Cl97 2.37, As59 2.39", "Ga51": "O65 1.82, As57 2.42, As45 2.44, As55 2.53", "As55": "H73 1.49, H100 1.50, H98 1.50, Ga51 2.53", "Cl99": "Ga49 2.25", "H100": "As55 1.50"}, "bader_charges_e": {"Ga49": 1.47, "Ga51": 1.15, "As55": 0.8, "Cl99": -0.65, "H100": -0.16}, "gap_eV": {"r²SCAN+rVV10": 2.48, "HSE06-D3(BJ)": 2.95}, "dipole_e_Å": 0.19, "other_bonds_since_the_reactants": "Ga49–Cl97 formed, and As43–Ga49 parted"}, {"state": "the surface after the step", "is": "a minimum", "lengths_Å": {"Ga49–Cl99": 2.18}, "stiff_vibrations_per_cm": [2174, 2215, 2222, 3555, 3820], "bonded_neighbours_Å": {"Ga49": "O61 1.77, Cl99 2.18, Cl97 2.66, As59 2.42", "Ga51": "O65 1.81, As45 2.40, As57 2.43, Cl97 2.51", "Cl99": "Ga49 2.18"}, "bader_charges_e": {"Ga49": 1.46, "Ga51": 1.22, "Cl99": -0.61}, "gap_eV": {"r²SCAN+rVV10": 2.41, "HSE06-D3(BJ)": 2.88}, "band_edges_from_the_vacuum_eV": {"r²SCAN+rVV10": {"highest_filled": -5.67, "lowest_empty": -3.26}, "HSE06-D3(BJ)": {"highest_filled": -5.93, "lowest_empty": -3.05}}, "dipole_e_Å": -0.07, "other_bonds_since_the_reactants": "Ga49–Cl97 and Ga51–Cl97 formed, and As43–Ga49 parted"}, {"state": "the leaving gas", "is": "a molecule of AsH₃", "lengths_Å": {"As55–H100": 1.52}, "stiff_vibrations_per_cm": [2191, 2204, 2204], "bonded_neighbours_Å": {"As55": "H98 1.52, H100 1.52, H73 1.52", "H100": "As55 1.52"}, "bader_charges_e": {"As55": 0.75, "H100": -0.25}, "homo_lumo_gap_eV": {"r²SCAN+rVV10": 6.79, "HSE06-D3(BJ)": 6.84}}]}, "structures": {"about": "Positions in Å of the reacting groups and the atoms that hold them, with the vacuum along +z. The minima and saddles are r²SCAN+rVV10's. The slab is periodic in its plane, so two bonded atoms may be printed a cell apart.", "the path's start": "As43 4.00 9.87 13.94; As45 7.93 9.97 14.07; Ga49 4.01 11.29 15.87; Ga51 8.41 10.97 16.28; As55 7.27 11.21 18.40; As57 10.03 12.78 15.92; As59 2.10 12.76 15.89; O61 4.45 10.30 17.30; O65 9.66 9.56 16.43; H73 7.14 9.73 18.67; Cl97 5.82 12.90 15.72; H98 8.60 11.31 19.12; Cl99 4.29 12.95 19.33; H100 5.49 12.44 19.02", "the saddle": "As43 4.00 9.95 14.04; As45 8.01 9.91 14.14; Ga49 3.99 11.40 16.07; Ga51 8.52 10.90 16.37; As55 7.12 11.39 18.35; As57 10.05 12.73 15.92; As59 2.03 12.76 15.85; O61 4.51 10.16 17.27; O65 9.44 9.67 17.34; H73 6.91 10.10 19.08; Cl97 5.87 12.86 15.66; H98 8.14 12.01 19.27; Cl99 3.96 12.87 18.65; H100 5.81 12.20 18.57", "the path's end": "As43 3.96 10.10 14.22; As45 7.98 9.88 14.08; Ga49 4.02 12.00 16.86; Ga51 8.58 10.89 16.22; As55 7.38 11.35 18.40; As57 10.11 12.74 15.88; As59 2.00 12.82 15.88; O61 4.68 10.39 17.35; O65 9.41 9.68 17.30; H73 7.03 10.10 19.12; Cl97 5.91 12.99 15.83; H98 8.50 11.81 19.28; Cl99 3.89 13.06 18.84; H100 6.29 12.28 18.85"}, "notes_on_the_results": {"doubts": ["The path's start lies 0.48 eV above the adsorbed complex. No path up to it was converged, so a higher saddle may lie there.", "By the adsorbed complex, As58–H76 parted too. The equation doesn't show that, and the energies include it.", "One of the potential's lowest adsorbed complexes reacted as DFT relaxed it, by this step or another, so there may be a way with no barrier.", "On this path Ga49 moves by 1.3 Å and parts from As43 and As55, so the values include pulling it from its site. The molecule may split more easily in another way.", "By the path's start As55, O61 and O65 have already moved by over 1 Å, with Ga41–O65 and Ga49–Cl97 formed, and Ga49–As55 parted. No saddle was located for that, and one may lie higher."]}, "run_times": ["search for the lowest product with the learned potential PET-MAD and D3(BJ) (98 atoms): 587 s on 16 vCPUs (AMD EPYC).", "r²SCAN+rVV10 relaxation, with the learned potential PET-MAD choosing the steps, 12 runs (96 to 100 atoms): 67 to 883 s each on 16 vCPUs (AMD EPYC, AMD EPYC 9755, Intel Xeon, Intel Xeon 6975P-C).", "r²SCAN+rVV10 single point, with a search for lower electronic states, 15 runs (96 to 100 atoms): 138 to 387 s each on 16 vCPUs (AMD EPYC, AMD EPYC 9755, Intel Xeon).", "r²SCAN+rVV10 relaxation of a molecule in the DFT code, with the learned potential PET-MAD choosing the steps, 3 runs (2 to 4 atoms): 11 to 39 s each on 8 vCPUs (AMD EPYC).", "r²SCAN+rVV10 single point of a molecule in the DFT code, with a search for lower electronic states, 3 runs (2 to 4 atoms): 15 to 52 s each on 8 vCPUs (AMD EPYC, Intel Xeon).", "relaxations with the learned potential PET-MAD and D3(BJ) (98 atoms): 257 s on 8 vCPUs (AMD EPYC).", "search for the step's paths with the learned potential PET-MAD and D3(BJ) (100 atoms): 3,565 s on 16 vCPUs (AMD EPYC).", "starts for a second search with the learned potential PET-MAD and D3(BJ) (100 atoms): 279 s on 8 vCPUs (AMD EPYC).", "searches for saddles and their ends with a learned potential, and not DFT (100 atoms): 181 s on one shared H100.", "single points on a second search's paths with the learned potential PET-MAD and D3(BJ) (100 atoms): 78 s on 4 vCPUs (Intel Xeon).", "r²SCAN+rVV10 search for saddles and their ends in the DFT code, with the learned potential PET-MAD choosing the steps (100 atoms): 1,138 s on 16 vCPUs (AMD EPYC).", "rev-vdW-DF2 single point, with a search for lower electronic states, 3 runs (96 to 98 atoms): 231 to 409 s each on 16 vCPUs (AMD EPYC 9755, Intel Xeon).", "RPBE single point, with a search for lower electronic states, 3 runs (96 to 98 atoms): 188 to 230 s each on 16 vCPUs (AMD EPYC 9755, Intel Xeon).", "HSE06-D3(BJ) single point, with a search for lower electronic states, 2 runs (96 to 98 atoms): 26 to 34 s each on one H100.", "ωB97M-V single point, with a search for lower electronic states, 3 runs (96 to 98 atoms): 74 to 78 s each on one H100.", "rev-vdW-DF2 single point of a molecule in the DFT code, with a search for lower electronic states, 2 runs (2 to 4 atoms): 12 to 30 s each on 8 vCPUs (AMD EPYC, Intel Xeon).", "RPBE single point of a molecule in the DFT code, with a search for lower electronic states, 2 runs (2 to 4 atoms): 6 to 15 s each on 8 vCPUs (AMD EPYC, Intel Xeon).", "HSE06-D3(BJ) single point of a molecule in the DFT code, with a search for lower electronic states, 2 runs (2 to 4 atoms): 14 to 33 s each on 8 vCPUs (AMD EPYC, Intel Xeon).", "ωB97M-V single point of a molecule in the DFT code, with a search for lower electronic states, 2 runs (2 to 4 atoms): 33 to 116 s each on 8 vCPUs (AMD EPYC, Intel Xeon).", "HSE06-D3(BJ) single point, with a search for lower electronic states (98 atoms): 1,731 s on 16 vCPUs (Intel Xeon).", "a run of the DFT code that needed more memory, 2 runs (96 to 98 atoms): 1,323 to 1,632 s each on 16 vCPUs (AMD EPYC).", "rev-vdW-DF2 single points on 4 structures in the DFT code, with a search for lower electronic states (100 atoms): 676 s on 16 vCPUs (Intel Xeon 6975P-C).", "RPBE single points on 4 structures in the DFT code, with a search for lower electronic states (100 atoms): 519 s on 16 vCPUs (AMD EPYC).", "HSE06-D3(BJ) single points on 4 structures in the DFT code, with a search for lower electronic states (100 atoms): 5,654 s on 16 vCPUs (Intel Xeon 6975P-C).", "ωB97M-V single points on 4 structures in the DFT code, with a search for lower electronic states (100 atoms): 305 s on one H100.", "r²SCAN+rVV10 force constants by finite differences in the DFT code, 5 runs (96 to 100 atoms): 2,562 to 5,249 s each on 16 vCPUs (AMD EPYC 9755, Intel Xeon 6975P-C).", "r²SCAN+rVV10 force constants by finite differences in the DFT code, 2 runs (2 to 4 atoms): 27 to 115 s each on 8 vCPUs (AMD EPYC, Intel Xeon)."]}